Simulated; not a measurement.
{"formula": "MnAlBr5", "space_group": "C2/c", "property": "band gap", "method": {"name": "HSE06, without phonons or spin–orbit coupling", "program": "dft"}, "notes": ["Excitations within a partly filled d shell can absorb light far below this gap.", "Coordinates of k are in the reciprocal axes of the conventional cell.", "The remaining notes are on the crystal's structure and ground state.", "r²SCAN+U+rVV10 can choose the wrong magnetic order, or give one to a crystal that really has none."], "structure": {"cell": {"a": 10.175, "b": 9.811, "c": 9.873, "beta": 118.48}, "sites": [["Mn", "4a", 0, 0, 0], ["Al", "4e", 0, 0.4, 0.25], ["Br", "4e", 0, 0.9204, 0.25], ["Br", "8f", 0.0264, 0.2764, 0.4603], ["Br", "8f", 0.1991, 0.4486, 0.8402]], "relaxed_in": "r²SCAN+U+rVV10 (U = 1.7 eV on Mn)", "starting_structure": "a calculated one from the Alexandria database"}, "values": {"band_gap_eV": 4.2, "gap_type": "indirect", "valence_top_at": "zone-boundary point k = (0.5, 0.5, −0.5)", "conduction_bottom_at": "Γ", "least_direct_gap_eV": 4.3, "least_direct_gap_at": "Γ", "sizes_of_the_largest_moments_within_atomic_spheres_μB": {"Mn": 4.51}}, "ground_state": {"method": "r²SCAN+U+rVV10", "program": "dft", "energy_above_hull_meV_per_atom": 68, "band_gap_eV": 3.61, "magnetic_order": "antiferromagnetic"}, "notes_on_the_results": {"on_the_method": {"known_error": "We have no test on such salts of divalent manganese, and in our tests on ten ionic halides without moments, to which it gave 4 to 6 eV, HSE06 was 1.1 to 2.6 eV narrower than the measured band gap."}}, "run_times": {"this_property": ["HSE06 single point with band energies (14 atoms, 18 k-points, bands at 5 k-points, spin-polarised): 46 s on 16 vCPUs (Intel Xeon)."]}}